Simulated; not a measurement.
{"material": "amorphous In₈₆Sn₁₄ oxide", "family": "amorphous oxide semiconductors", "design": {"base": "In", "second": "Sn", "second_percent": 14, "third": null, "third_percent": 0, "fourth": null, "fourth_percent": 0}, "nominal_atomic_percent": {"In": 33.46, "O": 61.09, "Sn": 5.45}, "method": "One cell of this glass, which learned potentials quenched from the melt and DFT then relaxed. One cell's values scatter about the glass's. Springs kept the hot anions from pairing. So fast a quench leaves more disorder than a real glass has, and the composition may really crystallise or unmix. VASP then calculated the cells in r²SCAN+rVV10 at one k-point, without spin. A cell counts as relaxed if no force is over 0.15 eV/Å. A learned potential proposes how the ions follow a strain or a field, and directions in which it slides are pinned. That can leave one cell's modulus a fifth too high. The moduli are Voigt's averages, an upper bound. Neighbours are counted within 1.32 times the cation's usual distance to its three nearest anions, and their means are over the cations. The mean bond length averages each kind of bond's median. The formation energy is from the elements' crystals and molecules, whose runs had their own cutoff and k-meshes, with no correction. The electrons' responses are plain r²SCAN's. ε∞ is from our DFT code, by perturbation theory on a 3×3×3 mesh, with the cells as VASP had relaxed them. The ions' part of κ is VASP's, with Born charges from a finite field at one k-point. The spectrum is VASP's, of independent electrons on a 3×3×3 mesh, with the empty bands raised by HSE06's shift. Tauc's line is fitted where α is 30,000 to 200,000 per cm, and no gap is given where it ends well below the cells' lowest transitions. The index is at 633 nm, from our DFT code's ε∞, with that spectrum's dispersion.", "check_against_measurements": {"summary": "Against measurements on dense films and bulk glasses of oxides and oxynitrides, this method's mean error, and its root-mean-square error in a change, were: density 1% low and 5% (45 cases); Young's modulus 18% low and 21% (29 cases); index 1% high and 3% (34 cases); dielectric constant κ 3% low and 37% (76 cases); Tauc gap 13% low and 23% (31 cases, and 1 with no value). Over amorphous materials of all sorts, they were 1% high and 2% for 50 bond lengths, and 1% high and 13% for 53 coordination numbers. No formation energy or thermal conductivity was compared. Those cases had ε∞ from VASP's finite field at one k-point, so the index and κ with our DFT code's ε∞ haven't been compared with measurements.", "properties": {"density": {"bar": "met", "least_change_taken_as_resolved": "12%"}, "Young's modulus": {"bar": "missed, with an error in a change of 21% (23% among films), against a bar of 11% and 64% for predicting no change", "least_change_taken_as_resolved": "26%"}, "refractive index": {"bar": "missed, with an error in a change of 4.1% among films, against a bar of 3.5% and 19% for predicting no change", "least_change_taken_as_resolved": "7%"}, "dielectric constant κ": {"bar": "missed, with an error in a change of 37% (45% among films), against a bar of 15% and 90% for predicting no change", "least_change_taken_as_resolved": "57%"}, "mean bond length": {"bar": "missed, with an error in a change of 2.7% among films, against a bar of 2% and 22% for predicting no change", "least_change_taken_as_resolved": "4%"}, "mean coordination number": {"bar": "missed, with an error in a change of 13% (15% among films), against a bar of 10% and 69% for predicting no change", "least_change_taken_as_resolved": "17%"}}}, "atoms_in_the_cell": {"In": 34, "O": 61, "Sn": 5}, "density_g_per_cm3": 6.765, "youngs_modulus_gpa": 103.171, "mean_coordination": 5.692, "mean_bond_length_angstrom": 2.156, "formation_energy_ev_per_atom": -1.766, "static_dielectric_constant": 15.875, "refractive_index": 2.198, "bulk_modulus_gpa": 112.649, "shear_modulus_gpa": 38.286, "electronic_dielectric_constant": 4.482, "hse06_gap_between_levels_at_gamma_ev": 1.908, "failures": [], "structure_from_the_learned_potential": {"cubic_cell_side_angstrom": 11.057, "positions_angstrom": {"In": [[8.6, 1.875, 3.146], [8.409, 8.128, 0.085], [9.346, 0.149, 0.491], [8.65, 5.389, 2.491], [9.251, 7.652, 5.332], [2.457, 7.384, 5.1], [6.729, 0.301, 9.213], [0.963, 1.798, 7.11], [8.065, 6.501, 8.329], [2.956, 7.19, 1.273], [3.497, 10.861, 4.037], [0.476, 10.128, 5.073], [9.804, 10.258, 8.429], [9.839, 4.385, 5.564], [8.791, 1.297, 6.037], [0.686, 2.208, 0.165], [2.81, 4.379, 9.019], [0.237, 8.126, 2.269], [4.742, 6.244, 6.806], [1.09, 4.91, 2.738], [4.311, 1.121, 7.194], [6.119, 2.553, 4.939], [0.057, 7.141, 8.039], [3.562, 3.451, 1.345], [2.281, 9.367, 7.616], [6.988, 9.224, 6.746], [9.253, 3.028, 9.217], [6.022, 3.427, 8.794], [4.848, 8.654, 9.357], [1.309, 9.517, 10.863], [6.004, 10.575, 1.597], [5.866, 6.182, 0.131], [6.581, 2.735, 0.979], [3.048, 3.692, 5.454]], "O": [[0.836, 8.114, 6.395], [4.169, 1.519, 5.07], [5.417, 10.402, 10.676], [4.829, 1.553, 9.216], [7.395, 2.16, 10.01], [10.26, 1.131, 9.81], [4.995, 9.753, 3.189], [10.395, 8.832, 4.004], [10.113, 2.814, 7.219], [10.767, 0.087, 6.746], [1.351, 2.543, 5.197], [7.256, 0.867, 4.471], [10.401, 1.438, 1.738], [3.755, 7.922, 7.681], [4.609, 1.427, 1.171], [5.29, 4.126, 0.098], [8.297, 3.47, 1.873], [2.619, 9.483, 5.318], [10.168, 9.277, 0.826], [10.684, 3.718, 3.636], [7.826, 4.48, 8.717], [7.462, 8.767, 4.793], [8.989, 8.525, 7.318], [9.706, 6.008, 6.903], [7.082, 8.765, 1.756], [3.09, 9.913, 9.65], [2.741, 2.97, 7.472], [1.694, 6.85, 3.249], [6.946, 6.133, 3.625], [4.646, 7.115, 4.669], [1.775, 0.443, 0.221], [7.582, 0.836, 1.492], [9.758, 6.849, 9.731], [1.111, 7.479, 0.121], [10.557, 6.042, 1.649], [4.712, 5.007, 8.54], [6.13, 2.195, 7.069], [5.636, 3.419, 2.893], [3.201, 4.453, 3.382], [10.066, 0.937, 4.367], [6.789, 7.606, 9.741], [2.151, 9.085, 1.772], [1.535, 0.162, 3.584], [6.617, 7.114, 6.962], [7.837, 6.207, 0.755], [2.427, 0.332, 7.374], [2.132, 5.168, 0.835], [8.329, 10.077, 10.054], [8.249, 3.171, 5.059], [8.064, 0.067, 7.523], [1.156, 5.6, 8.993], [1.639, 2.81, 2.023], [5.511, 10.2, 7.825], [4.885, 6.643, 2.088], [5.116, 4.397, 5.477], [4.151, 7.178, 10.626], [9.656, 6.007, 4.215], [10.617, 3.857, 10.578], [0.486, 9.163, 8.902], [2.719, 5.644, 6.196], [2.671, 2.791, 10.446]], "Sn": [[3.638, 0.677, 10.558], [6.159, 8.026, 3.431], [0.556, 1.879, 3.444], [5.098, 5.264, 3.619], [0.205, 5.759, 10.799]]}}, "structure_relaxed_by_dft": {"cubic_cell_side_angstrom": 11.034, "positions_angstrom": {"In": [[8.579, 1.844, 3.135], [8.403, 8.099, 0.089], [9.335, 0.148, 0.478], [8.64, 5.371, 2.502], [9.301, 7.656, 5.332], [2.444, 7.401, 5.09], [6.713, 0.281, 9.195], [0.955, 1.816, 7.146], [8.042, 6.499, 8.301], [2.978, 7.177, 1.258], [3.47, 10.828, 3.974], [0.444, 10.149, 5.059], [9.785, 10.227, 8.414], [9.808, 4.381, 5.552], [8.746, 1.321, 6.046], [0.693, 2.204, 0.169], [2.83, 4.391, 9.06], [0.262, 8.136, 2.266], [4.712, 6.234, 6.777], [1.092, 4.915, 2.735], [4.31, 1.109, 7.168], [6.088, 2.546, 4.916], [0.071, 7.114, 8.018], [3.572, 3.425, 1.369], [2.261, 9.375, 7.595], [6.969, 9.219, 6.709], [9.226, 3.028, 9.204], [6.004, 3.416, 8.783], [4.834, 8.612, 9.319], [1.316, 9.492, 10.836], [5.99, 10.543, 1.591], [5.866, 6.139, 0.098], [6.578, 2.715, 0.959], [3.02, 3.691, 5.46]], "O": [[0.761, 8.097, 6.329], [4.148, 1.501, 5.049], [5.412, 10.352, 10.647], [4.834, 1.542, 9.195], [7.398, 2.138, 9.991], [10.257, 1.133, 9.774], [5.006, 9.725, 3.205], [10.363, 8.852, 3.964], [10.075, 2.824, 7.209], [10.754, 0.096, 6.761], [1.344, 2.507, 5.208], [7.228, 0.852, 4.467], [10.37, 1.434, 1.742], [3.705, 7.9, 7.648], [4.598, 1.386, 1.183], [5.282, 4.086, 0.048], [8.264, 3.458, 1.883], [2.603, 9.506, 5.332], [10.166, 9.261, 0.814], [10.664, 3.715, 3.642], [7.798, 4.489, 8.739], [7.483, 8.731, 4.78], [8.957, 8.503, 7.315], [9.684, 5.981, 6.903], [7.09, 8.747, 1.758], [3.089, 9.875, 9.636], [2.733, 2.999, 7.481], [1.7, 6.856, 3.233], [6.936, 6.103, 3.632], [4.632, 7.113, 4.644], [1.764, 0.436, 0.213], [7.568, 0.824, 1.476], [9.741, 6.833, 9.719], [1.12, 7.463, 0.135], [10.537, 6.026, 1.648], [4.716, 5.008, 8.509], [6.135, 2.197, 7.045], [5.573, 3.413, 2.842], [3.176, 4.458, 3.395], [10.043, 0.931, 4.387], [6.778, 7.593, 9.727], [2.208, 9.089, 1.765], [1.512, 0.154, 3.54], [6.566, 7.126, 6.971], [7.823, 6.183, 0.769], [2.418, 0.368, 7.455], [2.147, 5.143, 0.818], [8.319, 10.044, 10.033], [8.212, 3.184, 5.029], [8.041, 0.063, 7.51], [1.162, 5.592, 8.981], [1.642, 2.801, 2.028], [5.474, 10.181, 7.782], [4.895, 6.613, 2.057], [5.098, 4.39, 5.46], [4.131, 7.112, 10.562], [9.667, 6.011, 4.204], [10.603, 3.845, 10.551], [0.49, 9.127, 8.875], [2.679, 5.649, 6.171], [2.685, 2.765, 10.437]], "Sn": [[3.63, 0.668, 10.526], [6.173, 8.004, 3.429], [0.55, 1.881, 3.443], [5.075, 5.262, 3.607], [0.2, 5.75, 10.781]]}}, "run_times": ["melt and quench on the learned potential PET-MAD-S 1.6, 3 runs (103 atoms): 3,756 to 5,622 s each on 16 vCPUs (AMD EPYC, Intel Xeon).", "r²SCAN response to a field in our DFT code, 4 runs (100 to 103 atoms): 30 to 36 s each on one H100."]}